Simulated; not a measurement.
{"formula": "MgHg3Se4", "space_group": "P-43m", "property": "relaxed structure and formation energy", "method": {"name": "r²SCAN+rVV10", "program": "dft", "known_error": "On compounds with a large volume per atom in our tests, it missed measured formation enthalpies by 0.06 eV per atom and volumes by 1.7% on average. Its competing phases and elements may have used any of our builds. Put on one zero, their energies agreed within 0.13 meV per atom in nine of ten, but about one magnetic run in fifty ended in another state."}, "notes": ["A learned potential took the relaxation's first steps, and DFT finished it. No distortion of lower symmetry was looked for, except any that an order of spins or orbitals brings, so the crystal may be unstable against one.", "The values with spin–orbit coupling rest on a further run, with no atom moved. All the others leave it out.", "The hull is built from a list of measured and predicted phases of these elements, in the same method. Most of those were relaxed by a learned potential and then loosely by DFT, which in a few left the potential's cell as it was.", "The formation energy is relative to hcp Mg, solid Hg and trigonal Se.", "Its two gaps alone don't show whether spin–orbit coupling has inverted the bands."], "caution": "Some of these results are doubtful; see the notes after them.", "values": {"formation_energy_eV_per_atom": -0.521, "energy_above_hull_meV_per_atom": 37, "cohesive_energy_eV_per_atom": 2.38, "band_gap_eV": 0.29, "gap_is_direct": true, "least_direct_gap_eV": 0.29, "density_g_per_cm3": 6.93, "volume_Å3_per_atom": 28.22, "magnetic_order": "none", "formation_energy_with_spin_orbit_eV_per_atom": -0.531, "band_gap_with_spin_orbit_eV": 0.19, "least_direct_gap_with_spin_orbit_eV": 0.19, "dimensions_of_bonding": 3, "is_polar": false, "nearest_neighbours_Å": {"Mg–Se": 2.57, "Hg–Se": 2.66}, "neighbours": {"Mg": "4 Se at 2.57 Å [MgSe₄ tetrahedron]", "Hg": "4 Se at 2.66 Å [HgSe₄ tetrahedron]", "Se": "1 Mg at 2.57 Å and 3 Hg at 2.66 Å"}, "lowest_mixture_of_other_formulas": [{"formula": "HgSe", "space_group": "P3_221", "share_of_atoms": 0.75, "formation_energy_eV_per_atom": -0.254, "structure_is_from": "the Materials Project"}, {"formula": "MgSe", "space_group": "Fm-3m", "share_of_atoms": 0.25, "formation_energy_eV_per_atom": -1.473, "structure_is_from": "the Materials Project"}], "energy_above_that_mixture_meV_per_atom": 37}, "structure": {"cell": {"a": 6.089}, "sites": [["Mg", "1a", 0, 0, 0], ["Hg", "3c", 0, 0.5, 0.5], ["Se", "4e", 0.2437, 0.2437, 0.2437]], "relaxed_in": "r²SCAN+rVV10", "before_relaxation": {"source": "a calculated one, made by putting other elements into a structure from the Materials Project or the Crystallography Open Database and relaxing it with the learned potential PET-OMat", "space_group": "P-43m", "cell": {"a": 6.202}, "sites": [["Mg", "1a", 0, 0, 0], ["Hg", "3c", 0, 0.5, 0.5], ["Se", "4e", 0.2434, 0.2434, 0.2434]]}}, "notes_on_the_results": {"notes": ["With a gap as narrow as this crystal's, r²SCAN+rVV10 can put the wrong valley lowest, as it does in Ge.", "Through its 4 Se, Mg shares corners with 12 Hg. Through its 4 Se, Hg shares corners with 4 Mg and 8 Hg (Hg–Se–Hg 108°).", "The HgSe in the mixture lies 24 meV per atom below its usual form, which is in space group F-43m (COD 9000047).", "Another structure of this formula, one from Alexandria in space group I-42m, lies 1 meV per atom below the crystal, which counts as a tie, and has nearly the same volume.", "No moments survive from a start with parallel spins.", "The band gap is direct, at Γ.", "In r²SCAN+rVV10, a gap as narrow as this crystal's is often half the real one, or less."]}, "run_times": {"relaxation_and_ground_state": ["r²SCAN+rVV10 single point, 5 runs (8 atoms): from 5 s (54 k-points, light settings) to 11 s (54 k-points, spin-polarised) on 4 vCPUs (AMD EPYC), summing to 35 s.", "r²SCAN+rVV10 relaxation (8 atoms, 5×5×5 k-mesh, 5 steps): 9 s on 4 vCPUs (AMD EPYC).", "r²SCAN+rVV10 single point with band energies, 3 runs (8 atoms, 5×5×5 k-mesh): from 5 s (bands at 2 k-points) to 10 s (bands at 36 k-points) on 4 vCPUs (AMD EPYC), summing to 22 s.", "r²SCAN+rVV10+SOC single point with band energies (8 atoms, 54 k-points, bands at 7 k-points): 15 s on 4 vCPUs (AMD EPYC).", "r²SCAN+rVV10+SOC single point with band energies (8 atoms, 54 k-points, with a search for the band edges over many further k-points): 9 s on 16 vCPUs (AMD EPYC).", "Together these used 7.8 vCPU-minutes."]}}